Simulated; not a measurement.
{"formula": "Ca4LaSe5", "space_group": "I4/mmm", "property": "electric field gradients and quadrupole couplings", "method": {"name": "r²SCAN+rVV10", "program": "dft", "known_error": "In our tests on 74 crystals, 83 quadrupole couplings of various elements lay typically 10% from the measured ones, and within 25% four times in five, though small ones can be far off."}, "notes": ["The gradients are for atoms at rest. Vzz is the tensor's principal value of largest size. A coupling is the size of eQVzz/h, for the isotope's tabulated quadrupole moment Q (Stone, IAEA, INDC(NDS)-0833, 2021). A site's number counts its element's sites in the structure's order."], "caution": "Some of these results are doubtful; see the notes after them.", "structure": {"cell": {"a": 4.207, "c": 29.778}, "sites": [["Ca", "4e", 0, 0, 0.201], ["Ca", "4e", 0, 0, 0.3986], ["La", "2a", 0, 0, 0], ["Se", "2b", 0, 0, 0.5], ["Se", "4e", 0, 0, 0.1021], ["Se", "4e", 0, 0, 0.2998]], "relaxed_in": "r²SCAN+rVV10", "starting_structure": "a calculated one from the Alexandria database"}, "values": {"sites": {"Ca1": {"Vzz_1e21_V_per_m2": -0.2, "asymmetry": 0.0, "isotope": "43Ca", "quadrupole_coupling_size_MHz": 0.195, "highest_NQR_line_MHz": 0.042}, "Ca2": {"Vzz_1e21_V_per_m2": 0.11, "asymmetry": 0.0, "isotope": "43Ca", "quadrupole_coupling_size_MHz": 0.113, "highest_NQR_line_MHz": 0.024}, "La": {"Vzz_1e21_V_per_m2": 3.1, "asymmetry": 0.0, "Vzz_axis": "along c (towards a neighbouring Se)", "isotope": "139La", "quadrupole_coupling_size_MHz": 15.4, "highest_NQR_line_MHz": 3.31}, "Se1": {"Vzz_1e21_V_per_m2": 5.26, "asymmetry": 0.0}, "Se2": {"Vzz_1e21_V_per_m2": -1.42, "asymmetry": 0.0}, "Se3": {"Vzz_1e21_V_per_m2": -0.19, "asymmetry": 0.0}}}, "ground_state": {"method": "r²SCAN+rVV10", "program": "dft", "energy_above_hull_meV_per_atom": 26, "magnetic_order": "none"}, "notes_on_the_results": {"notes": ["At La, a coarser mesh of k-points changes the gradient by 9%.", "At Ca1, Ca2, Se1, Se2 and Se3, a coarser mesh of k-points may change the gradient by up to a quarter, or by 0.04 × 10²¹ V/m² where it is small."]}, "run_times": {"this_property": ["r²SCAN+rVV10 single point with electric field gradients, 2 runs (10 atoms): 12 s (675 k-points) and 23 s (1,600 k-points) on 16 vCPUs (AMD EPYC)."]}}